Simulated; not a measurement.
{"formula": "Ca2RhZrO6", "space_group": "P2_1/c", "property": "lattice thermal conductivity", "of": {"temperature_K": 300}, "method": {"name": "the phonons' Boltzmann equation with three-phonon, four-phonon and isotope scattering but none by electrons or spins, and wave-like tunnelling between branches, on forces from r²SCAN", "program": "The DFT code, phono3py 4.13 and FourPhonon 1.3, with our own scripts for the force constants", "known_error": "In our test of r²SCAN near 300 K on 44 crystals that are bonded in three dimensions, it lay typically 13% above single crystals' measured values and 50% above polycrystals', and one in ten was off by a factor of 2. None of those was a metal or a magnet, or held hydrogen."}, "notes": ["The crystal is taken as perfectly ordered, and any mixing of its elements on one kind of site, as in a solid solution, would usually lower the conductivity, and greatly if their masses differ widely.", "The conductivity is a mean over directions, for the perfect lattice as it is at 0 K, whether or not that survives to this temperature.", "The force constants were fitted to the forces in 70 randomly displaced supercells, without the long-range forces of Born charges, which need a gap.", "The forces are those of the ferromagnetic state that was calculated, at 0 K. Heat that the spins carry is left out, and so is their scattering of phonons. That scattering would lower the lattice's part, above all where the spins are disordered.", "In r²SCAN the crystal has no gap, or one of under 0.1 eV. Heat that electrons carry, which is most of a good metal's, is left out, and so is their scattering of phonons. In our test, InAs, InSb and black phosphorus, whose calculated gaps are under 0.1 eV, came within 13% of their measured conductivities. Cu, TiC and θ-TaN came within 15% of the lattice's part in published calculations that have that scattering, but W was 4 times as high. Al was about 2 to 3.5 times as high as published even without it. TiN, HfN, TaC and NbC, which were checked for their high values, were 4 to 9 times as high as published lattice parts.", "The strongest bonds set the cubic forces' share, which says little of a loosely held atom.", "The carriers' medians are weighted by the heat that each mode carries, and that of the free path needn't be the product of the other two. These medians follow whichever modes still carry the heat, so more scattering can raise them.", "Branches are counted from the lowest at each wavevector.", "The phonons' mesh has 315 wavevectors, and a listed mode's share of the heat is that of all its equivalent wavevectors together. The modes nearest Γ also stand for the longer waves that the mesh misses, so their shares, and those of the lowest frequencies, depend on the mesh.", "Tunnelling between branches is in the conductivity, and is left out of the shares of the heat and of the medians.", "An element's sites are numbered in the order in which the structure lists them.", "The heat capacity and the diffusivity too are the vibrations' alone.", "The supercells' electrons are smeared by 0.2 eV, which weakens any anomaly that comes from the Fermi surface.", "Wavevectors q are in the reciprocal axes of the conventional cell.", "The remaining notes are on the crystal's structure and ground state.", "r²SCAN can choose the wrong magnetic order, or give one to a crystal that really has none."], "caution": "The crystal's structure or ground state is in some doubt; see the notes after the results.", "structure": {"cell": {"a": 5.493, "b": 5.648, "c": 9.513, "beta": 124.97}, "sites": [["Ca", "4e", 0.2333, 0.0525, 0.7493], ["Rh", "2a", 0, 0, 0], ["Zr", "2d", 0.5, 0, 0.5], ["O", "4e", 0.1444, 0.211, 0.4496], ["O", "4e", 0.2415, 0.7037, 0.4475], ["O", "4e", 0.3389, 0.0298, 0.2427]], "relaxed_in": "r²SCAN", "starting_structure": "a calculated one from the Alexandria database"}, "values": {"conductivity_W_per_m_K": 6.3, "conductivity_by_axis_W_per_m_K": {"a": 5.9, "b": 6.0, "c": 6.2}, "principal_conductivities_W_per_m_K": [5.7, 6.0, 7.3], "isotopically_pure_conductivity_W_per_m_K": 6.4, "conductivity_in_100_nm_grains_W_per_m_K": 4.3, "frequency_below_which_heat_is_carried_in_100_nm_grains_cm-1": {"50%": 88, "90%": 230}, "percent_of_heat_by_the_lowest_three_branches_in_100_nm_grains": 65, "lattice_thermal_diffusivity_mm2_per_s": 2.3, "isochoric_heat_capacity_MJ_per_m3_K": 2.74, "heat_carriers": {"median_free_path_nm": 42, "median_speed_km_per_s": 3.7, "median_lifetime_ps": 10, "percent_of_heat_capacity_that_carries_half_the_heat": 0.51}, "frequency_below_which_heat_is_carried_cm-1": {"50%": 74, "90%": 191}, "percent_of_heat_by_frequency_cm-1": {"0 to 50": 23, "50 to 100": 48, "100 to 150": 14, "150 to 200": 5, "200 to 250": 4, "250 to 300": 2, "over 300": 3}, "percent_of_heat_by_branch": {"1": 26, "2": 23, "3": 27, "4": 4, "5": 3, "6": 1, "7 to 60": 16}, "modes_that_carry_the_most_heat": [{"branch": 3, "at": "q = (1/9, 0, 0)", "equivalent_wavevectors": 2, "frequency_cm-1": 57, "speed_km_per_s": 6.8, "lifetime_ps": 25, "percent_of_heat": 3.7}, {"branch": 3, "at": "q = (0, 1/7, 0)", "equivalent_wavevectors": 2, "frequency_cm-1": 63, "speed_km_per_s": 7.3, "lifetime_ps": 17, "percent_of_heat": 3.4}, {"branch": 3, "at": "q = (0, 1/7, 1/5)", "equivalent_wavevectors": 4, "frequency_cm-1": 89, "speed_km_per_s": 7.0, "lifetime_ps": 12, "percent_of_heat": 3.3}, {"branch": 3, "at": "q = (0, 0, 1/5)", "equivalent_wavevectors": 2, "frequency_cm-1": 67, "speed_km_per_s": 7.5, "lifetime_ps": 17, "percent_of_heat": 3.1}, {"branch": 3, "at": "q = (1/9, 0, −1/5)", "equivalent_wavevectors": 2, "frequency_cm-1": 54, "speed_km_per_s": 6.8, "lifetime_ps": 22, "percent_of_heat": 3.1}, {"branch": 3, "at": "q = (1/9, 1/7, −1/5)", "equivalent_wavevectors": 4, "frequency_cm-1": 84, "speed_km_per_s": 6.8, "lifetime_ps": 10, "percent_of_heat": 2.9}, {"branch": 3, "at": "q = (1/9, 1/7, 0)", "equivalent_wavevectors": 4, "frequency_cm-1": 86, "speed_km_per_s": 6.9, "lifetime_ps": 9.3, "percent_of_heat": 2.6}, {"branch": 1, "at": "q = (1/9, 0, −1/5)", "equivalent_wavevectors": 2, "frequency_cm-1": 32, "speed_km_per_s": 4.4, "lifetime_ps": 37, "percent_of_heat": 2.2}], "heat_capacity_weighted_anharmonic_linewidth_percent_of_frequency": 1.9, "cubic_forces_at_classical_thermal_displacements_percent_of_harmonic": 16, "four_phonon_percent_of_heat_carrying_phonons_scattering": 7, "tunnelling_percent_of_conductivity": 9}, "ground_state": {"method": "r²SCAN", "program": "dft", "energy_above_hull_meV_per_atom": 34, "magnetic_order": "ferromagnetic"}, "notes_on_the_results": {"notes": ["The direction of the lowest principal value lies 20° from a.", "The conductivity would be 8% higher without four-phonon scattering, and unchanged in the relaxation-time approximation.", "Our own correction for the longest sound waves, which phono3py's mesh samples poorly, gives 17% of the conductivity.", "The grains' walls are taken to scatter every phonon. The conductivity in grains includes 0.55 W/(m K) of tunnelling, which was calculated again with the walls' scattering added to the modes' widths.", "Tunnelling isn't calculated again for the mean values without four-phonon scattering and with one isotope of each element, but is held at 0.55 W/(m K).", "By the fitted force constants, the lowest optical mode at Γ is 102 cm⁻¹, with 32% of its kinetic energy on Zr, 24% on Ca, 23% on O (11% on O2 and 11% on O1) and 22% on Rh; and the lowest mode of the waves that double the cell, at q = (0, 0, 1/2), is 75 cm⁻¹, moving the atoms mostly along a, with 31% of its kinetic energy on Zr, 24% on O, 24% on Rh and 21% on Ca. A mode can be low because its atoms are heavy, so these shares needn't show which atom is held most loosely.", "A separate calculation of its harmonic spectrum, by frozen waves, found no imaginary mode at its own wavevectors.", "The remaining notes are on the crystal's structure and ground state.", "Without a U, the gap in r²SCAN of a compound with moments on an open d shell can be several times too narrow.", "The ground state leaves out spin–orbit coupling, which is strong on Rh, and can change or remove the moments, and with them the order and any gap."]}, "run_times": {"this_property": ["Drawing of randomly displaced supercells: 2 s on 4 vCPUs (AMD EPYC).", "r²SCAN single point, 74 runs (spin-polarised): from 39 s (60 atoms, 30 k-points) to 4.3 min (100 atoms, 48 k-points) on 16 vCPUs, summing to 2.5 h.", "phono3py and FourPhonon, phonon Boltzmann transport with three-phonon scattering and randomly sampled four-phonon processes, after a fit of force constants to given forces (20 atoms, 315 three-phonon q-points): 5.6 min on 16 vCPUs (AMD EPYC).", "Together these used 41 vCPU-hours."]}}